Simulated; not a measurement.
{"formula": "Li2GeO3", "space_group": "Cmc2_1", "property": "point defect", "of": {"defect": "Cl on O's site", "site": ["O", "8b", 0.1532, 0.1813, 0.3974]}, "method": {"name": "HSE06 supercell at one k-point, with the atoms held where r²SCAN left them after a search in PBEsol, and corrected for its size", "program": "VASP 6.6.1, with our DFT code for the band gap and the permittivities, and pydefect 0.10.1 for the correction"}, "notes": ["Charges from +1 to −1 were calculated, in a supercell of 72 atoms whose images lie 9.6 Å apart. There, at one mean-value k-point, away from Γ, VASP relaxed twelve defect structures with PBEsol, and then, with r²SCAN, the best at each charge that the defect held. A relaxation stops, often at its first step in the second functional, once it is predicted to gain under 4 meV more in the first or 8 meV in the second, and that gain is counted. One that runs out of steps may have up to 50 meV left. The size correction (after Kumagai and Oba) uses a static permittivity of 5.8 to 7.5 by axis. Of two sites it is on the one that is lowest at a charge of +1, by 1.06 eV in PBEsol. Its other charges were started only there, and on another site its levels may differ.", "Only the nearest neighbours are listed, so longer bonds may be left out.", "The remaining notes are on the crystal's structure and ground state.", "The gap in r²SCAN is typically 20 to 30% too narrow, by our tests."], "caution": "Some of these results are doubtful; see the notes after them.", "values": {"host_band_gap_eV": 5.67, "stable_charges": [1, -1], "transition_levels": [{"charges": "+1/-1", "above_valence_band_eV": 4.27, "below_conduction_band_eV": 1.4}]}, "structure": {"cell": {"a": 9.583, "b": 5.449, "c": 4.852}, "sites": [["Li", "8b", 0.1755, 0.158, 0], ["Ge", "4a", 0, 0.3209, 0.4912], ["O", "4a", 0, 0.3655, 0.8621], ["O", "8b", 0.1532, 0.1813, 0.3974]], "relaxed_in": "r²SCAN", "starting_structure": "a measured one from the Crystallography Open Database"}, "ground_state": {"method": "r²SCAN", "program": "our DFT code", "energy_above_hull_meV_per_atom": 5, "magnetic_order": "none"}, "notes_on_the_results": {"notes": ["VASP then ran HSE06 on three of the defect's structures and on the perfect cell, with the atoms held. Those are the states that were stable in r²SCAN or might become so, and the hybrid hasn't tested any other charge. The valence-band top is the perfect cell's highest level, moved by r²SCAN's step from its k-point to the true top, and the gap of 5.7 eV is HSE06's by our DFT code.", "As the Fermi level rises through the gap, the defect's charge goes from +1 to −1. (+1/−1) lies 4.27 eV above the valence-band top and 1.40 eV below the conduction-band bottom. It takes more than one electron at once (negative U), and there the charge 0 lies 0.55 eV higher.", "Counting from the valence-band top, the study from r²SCAN's energies, in the same gap, has (+1/−1) at 4.20 eV.", "At a charge of +1, it has 1 Ge at 2.16 Å and 3 Li at 2.28 to 2.43 Å, where O had 1 Ge at 1.72 Å and 3 Li at 1.93 Å. At a charge of −1, it has 3 Li at 2.23 to 2.43 Å and 1 Ge at 2.40 Å, where O had 1 Ge at 1.72 Å and 3 Li at 1.93 Å, and one O atom has moved 1.0 Å away from the defect's site.", "HSE06 often makes so wide a gap too narrow, by a few tenths of an eV or, in the widest, by over 2 eV, so levels may lie further from one edge or both than is given, and one just inside the true gap may be missed.", "The remaining notes are on the crystal's structure and ground state.", "The crystal lies 5 meV per atom above another structure of this formula, one built by analogy with a form of Li₂SnO₃, in space group C2/c."], "on_the_method": {"known_error": "Twenty donors' levels were 0.13 eV from measured ones on average, but the eight deeper than 0.1 eV were 0.3 off and the worst 1.2."}}, "run_times": {"this_property": ["Our DFT code, r²SCAN single point (12 atoms, 96 k-points): 5 s on 4 vCPUs (Intel Xeon 6975P-C).", "Our DFT code, HSE06 single point with band energies (12 atoms, 48 k-points, bands at 3 k-points): 31 s on 16 vCPUs (AMD EPYC).", "Our DFT code, r²SCAN single point with band energies (12 atoms, 162 k-points, bands at 4 k-points): 13 s on 4 vCPUs (AMD EPYC).", "Our DFT code, r²SCAN DFPT Γ-point phonons, permittivity and Born charges with their ground state (12 atoms, 96 k-points, further k-points of its own for the field's response): 35 s on 4 vCPUs (AMD EPYC 9R45).", "pydefect, finite-size charge corrections, 13 runs: 2 to 4 s each on 4 vCPUs, summing to 33 s.", "Its runs, timed or not, include those on the perfect crystal, and the semilocal search for the defect's structures."]}}